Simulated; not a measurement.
{"material": "amorphous SiO₂/largely crystalline HfO₂ with an oxide layer of 75% Cs and 25% Pb", "family": "dipole layers between amorphous silica and largely crystalline hafnia", "design": {"dopant": "Cs", "codopant": "Pb", "share": 25}, "added_cations_1e14_per_cm2": {"Cs": 5.44, "Pb": 1.81}, "method": "Learned potentials made this structure. NEP89 quenched the two films, and PET-MAD relaxed them, and then, with every mass set to 25 u, melted the middle of the stack at 5000 K, held it at 3200 K for 4.5 ps, cooled it to 1400 K in 9 ps and then to 100 K, and relaxed it. r²SCAN at 500 eV (PAW, Γ point, dipole correction) then relaxed it for up to 12 steps, towards 0.12 eV/Å. Atoms tagged 0 stayed where the potentials put them, and those tagged 2 moved as one body. The undoped stacks' and crystalline oxides' values were calculated beforehand in the DFT code, with the same PAW files. A threshold shift is the vacuum step of a blank, which is the same stack with a layer of HfO₂, less this stack's.", "check_against_measurements": "This method missed its check: for six elements, differences between mean shifts were 0.32 V off, where 0.25 was allowed and predicting no change gives 0.44. That supports a large change's direction, and not its size. The other quantities are unchecked. No measured shift was compared for Cs. No measured shift was compared for Pb.", "limits": "There is no silicon channel, gate metal or fixed charge, and the layer was put at the interface by hand. The potentials have no explicit long-range electrostatics. PET-MAD's energies favour large dipoles more than r²SCAN's do, so it probably exaggerates differences between layers. The slab's free faces can set its gap. The melt's height is fixed by an assumed volume for each oxide, which the added thickness mostly repeats.", "note": "This is one small glass. Its step scatters from glass to glass by 0.6 to 1.2 V, depending on the layer, so only the mean of many is a prediction. A state's shares are as the DFT code divides it among the atoms, and another division would give other shares.", "zero_of_the_shifts": "The blank only adds HfO₂ to HfO₂, which should shift nothing, yet its vacuum step lies 0.26 ± 0.05 V from that of the stack with no layer, for an unknown cause. So the zero of these shifts is unsure by about that much, and those from the blank were mostly more negative than the measured ones.", "threshold_shift_of_all_cells_V": {"mean": -2.036, "standard_error": 0.105, "cells": 127, "mean_from_the_stack_with_no_layer": -1.767}, "r2SCAN": {"vacuum_step_hafnia_less_silica_eV": -0.305, "slab_gap_eV": 4.161, "highest_filled_state_shares": {"O": 0.81, "Si": 0.01, "Hf": 0.04, "Pb": 0.13, "Cs": 0.01}, "lowest_empty_state_shares": {"O": 0.67, "Si": 0.23, "Hf": 0.01, "Pb": 0.02, "Cs": 0.06}, "threshold_shift_V": -1.339, "largest_force_left_eV_per_angstrom": 0.1, "dopants": {"Cs": {"effective_coordination_number": 6.46, "oxygen_bond_angstrom": 3.127, "share_of_its_oxygens_on_Si": 0.6, "share_of_its_oxygens_on_Hf": 0.43}, "Pb": {"effective_coordination_number": 2.99, "oxygen_bond_angstrom": 2.278, "share_of_its_oxygens_on_Si": 0.33, "share_of_its_oxygens_on_Hf": 0.67}}, "Si_O_Si_bridges": 45, "oxygens_on_one_Si": 6, "O_O_bonds": 0}, "structure_from_the_learned_potentials": {"cell_angstrom": [10.5, 10.5, 30.0], "elements": "O Si Si O O Si Si O O Si O O Si O O O O O Si O O O O O O O O O Si O O Si O O O Si Si O O O Si O O O Si O O Si O O Si Si Si O Si O O O O Si O O Si Si Si O Si Si O O O O O O Hf O Hf Hf O O O O Hf Hf O Hf O O O O O O Hf Hf O O Hf Hf O O Hf O O Hf Hf O O O O Hf Hf O O Hf O O Hf O O O O O Hf O O Hf O Hf O Hf O O O O Hf O O O Hf O O O O Hf Pb Cs O Cs Cs O Pb O Cs Cs O Cs O", "tags": "0111010000010110100011110101010100000000111101111010001110010101110110011122112221212211122212112211221222211112112111221212121112222212112211211111111111111", "positions_angstrom": [[0.079, 10.281, 7.563], [6.419, 5.998, 12.762], [4.078, 4.946, 11.166], [0.805, 3.887, 9.734], [1.404, 2.57, 7.359], [6.935, 3.623, 8.878], [5.028, 10.358, 6.927], [2.867, 2.865, 5.249], [10.083, 4.404, 7.583], [9.795, 4.608, 5.971], [2.537, 8.238, 8.331], [4.826, 3.507, 11.478], [1.362, 2.436, 5.738], [9.162, 6.455, 9.734], [4.511, 0.838, 10.791], [9.0, 10.304, 5.404], [6.707, 5.265, 9.028], [5.268, 10.115, 8.506], [1.043, 3.939, 8.159], [8.203, 4.44, 5.62], [9.088, 9.014, 9.169], [7.071, 9.996, 13.893], [1.278, 2.045, 11.447], [1.611, 10.306, 10.107], [4.459, 1.349, 6.624], [10.47, 0.075, 12.381], [0.972, 0.906, 5.347], [3.695, 8.853, 10.423], [0.024, 10.211, 5.926], [2.53, 4.529, 11.623], [4.045, 9.175, 6.394], [4.586, 2.358, 10.34], [6.815, 3.069, 7.403], [0.403, 8.743, 5.404], [2.076, 5.134, 7.764], [9.358, 0.05, 8.615], [3.682, 5.298, 7.986], [0.218, 3.483, 5.211], [10.279, 6.094, 5.522], [7.656, 1.917, 5.284], [6.045, 9.049, 12.951], [7.45, 0.096, 16.671], [7.532, 5.56, 11.594], [3.133, 2.753, 9.737], [0.621, 7.326, 6.144], [3.986, 5.376, 9.598], [4.884, 6.017, 12.034], [4.951, 9.88, 10.192], [6.116, 9.45, 11.267], [2.228, 7.192, 5.934], [8.126, 10.381, 15.155], [4.264, 2.882, 6.095], [7.805, 0.562, 6.149], [8.265, 0.832, 7.694], [0.506, 0.632, 11.01], [5.942, 2.524, 9.517], [8.314, 3.755, 9.793], [6.435, 10.212, 6.145], [4.238, 3.925, 7.352], [2.186, 8.829, 9.785], [4.31, 6.599, 7.233], [0.871, 7.881, 10.195], [3.308, 7.849, 6.943], [1.926, 3.299, 10.711], [10.069, 7.693, 9.175], [9.802, 0.944, 9.892], [7.058, 3.302, 5.832], [8.004, 5.382, 10.07], [6.769, 7.574, 12.999], [5.545, 3.432, 5.216], [0.199, 7.421, 7.729], [6.471, 5.092, 14.031], [7.395, 1.58, 19.532], [1.965, 2.281, 19.901], [4.157, 3.684, 23.263], [0.275, 3.686, 24.738], [5.759, 5.479, 20.719], [3.059, 6.965, 19.346], [5.572, 5.438, 22.781], [3.043, 5.433, 22.975], [2.717, 0.182, 24.786], [4.562, 5.41, 19.046], [6.82, 1.932, 24.364], [1.09, 1.995, 17.299], [8.294, 5.434, 22.976], [6.821, 8.932, 24.364], [9.683, 9.157, 18.71], [4.681, 0.224, 21.098], [2.504, 0.57, 17.789], [7.966, 7.182, 24.788], [5.526, 3.686, 24.736], [5.57, 1.936, 22.778], [5.91, 2.189, 20.648], [1.572, 8.931, 24.365], [9.18, 9.183, 15.36], [1.329, 7.53, 20.11], [1.571, 5.432, 24.366], [4.158, 7.184, 23.265], [2.408, 6.549, 17.547], [1.438, 10.406, 20.542], [1.571, 1.933, 24.364], [0.276, 0.186, 24.737], [2.372, 3.65, 17.52], [9.408, 3.683, 23.264], [9.408, 7.185, 23.264], [0.275, 7.188, 24.74], [0.321, 1.937, 22.78], [9.959, 3.668, 21.048], [9.551, 7.171, 21.168], [0.827, 5.278, 17.103], [0.172, 5.562, 20.548], [3.044, 8.932, 22.976], [6.897, 3.922, 20.52], [8.201, 0.112, 18.552], [7.967, 0.182, 24.786], [4.371, 3.7, 21.168], [10.482, 8.934, 20.566], [4.537, 2.036, 19.144], [2.716, 7.18, 24.788], [3.043, 1.935, 22.975], [2.095, 5.143, 20.1], [8.293, 8.934, 22.976], [3.136, 0.387, 19.599], [2.717, 3.682, 24.789], [10.063, 1.508, 18.597], [9.407, 0.184, 23.263], [9.43, 0.196, 21.111], [0.134, 1.792, 20.575], [1.054, 0.939, 15.653], [4.156, 0.184, 23.263], [5.525, 0.188, 24.736], [0.322, 5.438, 22.781], [8.293, 1.934, 22.974], [5.525, 7.187, 24.739], [5.545, 8.763, 20.6], [0.322, 8.937, 22.78], [0.1, 3.533, 16.339], [10.114, 5.446, 18.645], [6.822, 5.432, 24.365], [5.572, 8.936, 22.781], [4.256, 7.112, 21.158], [6.788, 9.477, 19.264], [7.967, 3.682, 24.788], [3.318, 3.724, 19.31], [0.111, 2.013, 14.053], [4.434, 0.515, 15.671], [4.606, 9.095, 13.563], [7.446, 2.242, 12.343], [3.579, 6.664, 14.74], [0.172, 6.627, 15.876], [0.528, 8.819, 16.56], [3.909, 8.894, 19.281], [7.68, 3.404, 16.784], [7.718, 7.115, 17.522], [6.734, 7.13, 20.407], [9.824, 7.651, 12.995], [8.642, 1.362, 14.79]]}, "structure_after_r2SCAN": {"cell_angstrom": [10.5, 10.5, 30.0], "elements": "O Si Si O O Si Si O O Si O O Si O O O O O Si O O O O O O O O O Si O O Si O O O Si Si O O O Si O O O Si O O Si O O Si Si Si O Si O O O O Si O O Si Si Si O Si Si O O O O O O Hf O Hf Hf O O O O Hf Hf O Hf O O O O O O Hf Hf O O Hf Hf O O Hf O O Hf Hf O O O O Hf Hf O O Hf O O Hf O O O O O Hf O O Hf O Hf O Hf O O O O Hf O O O Hf O O O O Hf Pb Cs O Cs Cs O Pb O Cs Cs O Cs O", "tags": "0111010000010110100011110101010100000000111101111010001110010101110110011122112221212211122212112211221222211112112111221212121112222212112211211111111111111", "positions_angstrom": [[0.079, 10.281, 7.563], [6.381, 5.959, 12.757], [4.058, 4.901, 11.166], [0.803, 3.85, 9.73], [1.404, 2.57, 7.359], [6.903, 3.636, 8.873], [5.028, 10.358, 6.927], [2.867, 2.865, 5.249], [10.083, 4.404, 7.583], [9.795, 4.608, 5.971], [2.537, 8.238, 8.331], [4.804, 3.461, 11.494], [1.362, 2.436, 5.738], [9.128, 6.455, 9.718], [4.534, 0.809, 10.794], [9.0, 10.304, 5.404], [6.679, 5.275, 9.018], [5.268, 10.115, 8.506], [1.043, 3.939, 8.159], [8.203, 4.44, 5.62], [9.09, 9.019, 9.169], [6.918, 9.992, 13.73], [1.275, 1.994, 11.462], [1.583, 10.303, 10.061], [4.459, 1.349, 6.624], [10.324, -0.006, 12.26], [0.972, 0.906, 5.347], [3.662, 8.846, 10.415], [0.024, 10.211, 5.926], [2.512, 4.487, 11.613], [4.045, 9.175, 6.394], [4.569, 2.332, 10.345], [6.815, 3.069, 7.403], [0.403, 8.743, 5.404], [2.076, 5.134, 7.764], [9.358, 0.05, 8.615], [3.682, 5.298, 7.986], [0.218, 3.483, 5.211], [10.279, 6.094, 5.522], [7.656, 1.917, 5.284], [5.959, 8.982, 12.841], [7.222, -0.016, 16.464], [7.498, 5.515, 11.593], [3.114, 2.704, 9.739], [0.621, 7.326, 6.144], [3.978, 5.339, 9.594], [4.863, 5.985, 12.005], [4.924, 9.848, 10.165], [6.114, 9.371, 11.166], [2.228, 7.192, 5.934], [7.961, 10.345, 14.996], [4.264, 2.882, 6.095], [7.805, 0.562, 6.149], [8.265, 0.832, 7.694], [0.475, 0.607, 10.984], [5.89, 2.542, 9.479], [8.293, 3.762, 9.762], [6.435, 10.212, 6.145], [4.238, 3.925, 7.352], [2.161, 8.825, 9.778], [4.31, 6.599, 7.233], [0.864, 7.859, 10.18], [3.308, 7.849, 6.943], [1.908, 3.248, 10.718], [10.057, 7.685, 9.174], [9.813, 0.995, 9.837], [7.058, 3.302, 5.832], [7.973, 5.38, 10.072], [6.726, 7.54, 12.95], [5.545, 3.432, 5.216], [0.199, 7.421, 7.729], [6.39, 5.118, 14.067], [7.173, 1.257, 19.339], [1.658, 2.002, 19.367], [3.882, 3.389, 22.882], [-0.0, 3.392, 24.357], [5.482, 5.195, 20.334], [2.797, 6.685, 19.0], [5.297, 5.144, 22.4], [2.768, 5.139, 22.594], [2.442, -0.112, 24.405], [4.279, 5.141, 18.649], [6.546, 1.638, 23.983], [0.886, 1.781, 17.02], [8.019, 5.139, 22.595], [6.546, 8.637, 23.983], [9.487, 8.859, 18.348], [4.405, -0.061, 20.714], [2.226, 0.23, 17.386], [7.691, 6.887, 24.407], [5.251, 3.392, 24.355], [5.295, 1.642, 22.397], [5.606, 1.884, 20.287], [1.297, 8.636, 23.984], [9.01, 9.139, 15.156], [1.095, 7.227, 19.821], [1.296, 5.138, 23.985], [3.883, 6.889, 22.884], [2.108, 6.366, 17.2], [1.199, 10.146, 20.177], [1.296, 1.638, 23.983], [0.001, -0.108, 24.356], [2.164, 3.426, 17.099], [9.134, 3.389, 22.883], [9.133, 6.89, 22.883], [-0.0, 6.893, 24.359], [0.046, 1.643, 22.399], [9.703, 3.374, 20.664], [9.28, 6.894, 20.797], [0.538, 5.088, 16.796], [-0.1, 5.28, 20.194], [2.769, 8.638, 22.595], [6.575, 3.627, 20.064], [7.987, -0.17, 18.317], [7.692, -0.112, 24.406], [4.07, 3.409, 20.782], [10.251, 8.631, 20.217], [4.267, 1.738, 18.745], [2.441, 6.886, 24.407], [2.768, 1.64, 22.594], [1.806, 4.837, 19.677], [8.018, 8.639, 22.595], [2.887, 0.084, 19.189], [2.442, 3.388, 24.408], [9.789, 1.224, 18.241], [9.132, -0.11, 22.882], [9.169, -0.111, 20.711], [-0.119, 1.498, 20.2], [0.949, 0.939, 15.265], [3.882, -0.11, 22.882], [5.25, -0.107, 24.356], [0.047, 5.143, 22.4], [8.018, 1.64, 22.593], [5.25, 6.892, 24.358], [5.288, 8.472, 20.224], [0.047, 8.642, 22.399], [-0.211, 3.326, 16.099], [9.802, 5.238, 18.308], [6.547, 5.138, 23.984], [5.297, 8.642, 22.4], [3.988, 6.819, 20.782], [6.543, 9.171, 18.913], [7.692, 3.388, 24.407], [3.073, 3.453, 18.909], [-0.155, 2.208, 13.969], [4.078, 0.728, 15.132], [4.49, 9.01, 13.368], [7.545, 1.81, 11.99], [3.638, 6.634, 14.75], [-0.171, 6.433, 15.616], [0.337, 8.624, 16.325], [3.654, 8.603, 18.902], [7.42, 3.211, 16.847], [7.432, 6.937, 16.919], [6.456, 6.83, 20.019], [9.789, 7.585, 12.873], [8.46, 1.333, 14.654]]}, "run_times": ["melt and quench of 2 cells with the learned potential PET-MAD, 64 runs (157 atoms): 2,016 to 4,639 s each on 4 vCPUs (AMD EPYC, Intel Xeon).", "r²SCAN relaxation, 127 runs (157 atoms): 111 to 1,214 s each on 16 vCPUs (AMD EPYC, Intel Xeon).", "HSE06 single point, 4 runs (157 atoms): 427 to 659 s each on 16 vCPUs (AMD EPYC)."]}